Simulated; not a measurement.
{"material": "amorphous Zr₇₂Al₂₈", "family": "amorphous metals", "design": {"base": "Zr", "second": "Al", "second_percent": 28, "third": null, "third_percent": 0, "fourth": null, "fourth_percent": 0}, "nominal_atomic_percent": {"Al": 28.0, "Zr": 72.0}, "method": "The learned potential PET-MAD-S 1.6 cooled 6 melts of about 100 atoms (starting temperature 2200 to 2400 K) at 24 to 27 K/ps, with its pressure corrected to DFT's, to 45% of their starting temperature, and then to 300 K in a few ps. r²SCAN then relaxed each glass's atoms and volume at 0 K. So fast a quench leaves more disorder than a real glass has, and the composition may really crystallise or unmix. VASP then calculated the cells in r²SCAN at one k-point, without spin. A cell counts as relaxed if no force is over 0.15 eV/Å. For the moduli, our DFT code relaxed the atoms of each cell further, to a tolerance of 0.01 eV/Å, in r²SCAN at one k-point, at VASP's volume and with spin treated as in VASP. In the cells that gave moduli, no atom moved by more than 0.09 Å. Our DFT code then relaxed the atoms again under each of six strains, at ±1%. A cell gives no moduli if an atom then moves by over 0.15 Å. The cells that stay elastic may be stiffer than the others. A standard error from two or three cells can be far too small. One k-point is coarse for a metal, so a finer mesh could move the moduli either way. The moduli are Voigt's averages, an upper bound. Neighbours are counted within the mean of their solid-angle shells, and their means are over the atoms. The mean bond length averages each kind of bond's median. The formation energy is from the elements' crystals and molecules, whose runs had their own cutoff and k-meshes, with no correction.", "check_against_measurements": {"summary": "Against measurements on amorphous metals, this method's mean error, and its root-mean-square error in a change, were: density 3% high and 9% (31 cases); Young's modulus 9% low and 17% (58 cases, and 2 with no value). Over amorphous materials of all sorts, they were 1% high and 2% for 50 bond lengths, and 1% high and 13% for 53 coordination numbers. No formation energy or thermal conductivity was compared. Magnetisations were compared almost only for alloys rich in Fe, Co and Ni. The spins start parallel, so a dilute alloy can keep a moment here and really be no ferromagnet, as Co₄₅Y₅₅ did, with 0.12 T. Moduli for which DFT relaxed the atoms under strain, as here, weren't compared with measurements. In those that were, a learned potential proposed how the atoms shift, which relaxes them less fully, and so gives stiffer values. So this record's method is probably further below measured moduli, on average, than that comparison shows.", "properties": {"density": {"bar": "missed, with an error in a change of 9%, against a bar of 5.5% and 80% for predicting no change", "least_change_taken_as_resolved": "10%"}, "Young's modulus": {"bar": "unchecked", "least_change_taken_as_resolved": "22%"}}}, "density_g_per_cm3": {"mean": 5.715, "standard_error": 0.004, "cells": 6}, "youngs_modulus_gpa": {"mean": 84.509, "standard_error": 1.34, "cells": 3}, "mean_coordination": {"mean": 12.09, "standard_error": 0.077, "cells": 6}, "mean_bond_length_angstrom": {"mean": 3.106, "standard_error": 0.006, "cells": 6}, "formation_energy_ev_per_atom": {"mean": -0.172, "standard_error": 0.002, "cells": 6}, "reuss_lower_bound_on_youngs_modulus_gpa": 82.879, "neighbours": {"Al": {"Al": {"number": 1.798, "median_distance_angstrom": 2.807}, "Zr": {"number": 9.179, "median_distance_angstrom": 2.991}}, "Zr": {"Al": {"number": 3.569, "median_distance_angstrom": 2.991}, "Zr": {"number": 8.954, "median_distance_angstrom": 3.222}}}, "notes_on_the_results": {"remarks": ["Cell 2 gave no elastic constants. An atom moved by over 0.15 Å under a strain of 1%, which doesn't count as elastic.", "Cell 3 gave no elastic constants. An atom moved by over 0.15 Å under a strain of 1%, which doesn't count as elastic.", "Cell 5 gave no elastic constants. An atom moved by over 0.15 Å under a strain of 1%, which doesn't count as elastic."]}, "run_times": ["tight r²SCAN relaxation in our DFT code, 6 runs (100 atoms): 19 to 41 s each on 16 vCPUs (AMD EPYC).", "r²SCAN relaxations in our DFT code at a strain of each sign, 24 runs (100 atoms): 38 to 158 s each on 16 vCPUs (AMD EPYC, Intel Xeon)."]}